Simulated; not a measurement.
{"what": "Modifying a surface, as before an etch: added HF, on Ge(110), with one H on each top Ge atom", "coverage": "4 HF molecules in the cell, which is 2.9 per nm², or 2/3 for each (1×1) cell of the unreconstructed face", "series": "The coverage changes, through 1, 2, 3, 4 and 6 in the cell.", "method": "Plane-wave PAW DFT in our DFT code, with a smooth cutoff centred on 570 eV, a Γ-centred 3×3 mesh, a dipole correction, and Gaussian smearing of 0.02 eV, extrapolated to zero. Slabs and gases were relaxed in r²SCAN+rVV10. RPBE, rev-vdW-DF2 and HSE06 are single points on the r²SCAN+rVV10 structures and lattice, and of those only rev-vdW-DF2 has dispersion. The cell keeps the untreated lattice, so a modified layer can be strained. Energies have no zero-point, thermal or spin–orbit terms, and none is a barrier. Each slab's energy had a search for lower electronic states, spin-polarised ones included (a lighter one in HSE06). Each gas is the lowest of a few shapes, in each functional's own lowest spin, which needn't be the measured ground state.", "starting_surface": "Ge₆₀H₂₄, over 135.8 Å². The slab was cut from the bulk crystal, with 5 atomic layers and an H-capped back. The lowest layer and its H are held.", "search": "Basin hopping with short anneals, on the learned potentials PET-MAD-XS and PET-MAD-S (1.6), which have no spin, tried 8,172 structures, with the added atoms on the surface, in its bonds and beneath it. From the lowest, 200 more were tried on another learned potential. The lowest structures on like materials, at a neighbouring coverage (after a further search), with other added elements and at a lower coverage (with whole molecules added) were also tried here, first on a learned potential. The structure shown was missed by this coverage's own search, and made by adding whole molecules to a lower coverage's lowest. The surface's own atoms could move, but none was added or lost. A structure didn't count if a molecule had come off (but for a hydride that hydrogen bonds hold), if two like added atoms had bonded, if one lay among the held atoms, or if it stood over 6 Å above the starting top. DFT calculated 26 of them and relaxed 22, with PET-MAD-S choosing the optimiser's steps. The lowest in this cell needn't be the real surface's form, nor one that it can reach.", "known_errors": "This kind's check against measurements passed for structures, and missed for energies and levels. In r²SCAN+rVV10, 25 bond lengths of adatoms on metals, Si and Ge were off by a mean 1.3% (0.03 Å), and the commonest site was right in all 30 layers, though for I on Ni(100) the lowest structure was a rebuilt one, and not the measured overlayer. It overbound H, O, Cl and I on metals by a mean 12% of the bond to the free atom (0.41 eV in 14 cases, against a mark of 8%), and by 28% in the four with a halogen. On those 14, rev-vdW-DF2 erred by 12% and RPBE by 5%. They take the lowest calculated coverage, which can be below the measured one. In r²SCAN+rVV10, eight changes of a work function, ionisation energy or electron affinity were off by a mean 38% (0.51 eV, against a mark of 25%), and 11 of 12 measured signs were right. The largest error was 87% (2.6 eV), for O on diamond, where the search found a rebuilt layer that the real surface needn't have. No binding energy was checked on a semiconductor. Against nine measured enthalpies of reactions among main-group gases, the bare electronic energies were off by a mean 2% (0.16 eV) in r²SCAN+rVV10, 8% in RPBE, 5% in rev-vdW-DF2 and 2% in HSE06. Against four of tungsten's fluorides, which also lack spin–orbit coupling, r²SCAN+rVV10 overbound by a mean 7% (0.9 eV). Removal energies haven't been checked against measurements, and aren't etch rates. They can jump by several eV between coverages, with how well the hole heals. Of about 1,600 whose remaining atoms another calculation also reached, a fifth were over 10% lower with the rest in its lowest known form. RPBE's removal energies can be far below the others'. In one test each on Si, TiN and HfO₂, relaxing the slabs in RPBE at its own volume raised them by 1, 5 and 19% (up to 0.65 eV), which closed under a fifth of that difference. A second search, twice as hard and from another seed, ended over 0.05 eV a cell above or below the first in 3 of 78 plain overlayers, and in 33 of 76 rebuilt layers. Those 33 differed by a median 3% of the mean reaction energy (0.04 eV), and four by over 10%. On the same structures and one k-point, VASP differed from our DFT code by a mean 0.7% in both 173 reaction energies (0.01 eV) and 100 removal energies (0.03 eV). Lower structures can still have been missed. A rebuilt layer's shift of levels depends on the structure that its search ended in, which all the methods share. In 76 such layers a second search moved it by a mean 22% (0.24 eV) in r²SCAN+rVV10, and by up to 2 eV, with a change of sign. It moved 78 plain overlayers' shifts by a mean 4%, and seven of those by 0.05 to 0.5 eV.", "lowest_structure_in_r²SCAN+rVV10": "Back bonds broken in the cell: 1. Added atoms that lie beneath a neighbour, other than H on N, O or a halogen: 0. Atoms other than H, N, O, S and halogens that lie over 1.2 Å from the starting places that they best match: 1 Ge (up to 1.3 Å). Still whole: 3 of the 4 HF. A whole HF that only dispersion holds didn't count, and might be lower.", "reaction_energies_eV (negative is downhill)": [{"reaction": "HF(g) → HF(surface, split or whole)", "mean_from_the_starting_surface": {"r²SCAN+rVV10": -0.34, "RPBE": -0.12, "rev-vdW-DF2": -0.31, "HSE06": -0.21}, "methods_on_its_sign": "they agree", "mean_from_3_to_4_in_the_cell": {"r²SCAN+rVV10": -0.49, "RPBE": -0.25, "rev-vdW-DF2": -0.45, "HSE06": -0.37}}], "taking_off_an_atom": {"about": "The energy to take one atom of the surface into the gas, alone or with ligands from within 5 Å. PET-MAD-S ranked up to 12 unlike atoms that have enough within that reach, mostly with only their own and the nearest others, and DFT relaxed what the easiest of those left behind. That had no further search, so each value is an upper bound on its reaction's energy in this cell. A lone atom was taken from a modified site. Bonds and moves are net changes, since a like atom can drop into the hole. Only these products were tried.", "from_the_starting_surface": [{"leaves_as": "GeH(g)", "its_unpaired_electrons_in_r²SCAN+rVV10": 1, "energy_eV": {"r²SCAN+rVV10": 5.27, "RPBE": 4.0, "rev-vdW-DF2": 4.51, "HSE06": 5.09}, "methods_on_the_sign": "they agree", "bonds_cut": {"Ge–Ge": 3}, "net_bonds_gained_by_the_rest": {"Ge–Ge": 2}, "its_ligands": "It had 1 of its 1 ligand already.", "atoms_tried": 2, "largest_move_of_the_rest_Å": 1.29, "doubts": ["Some of these results are doubtful; see the notes after them."], "notes_on_the_results": {"doubts": ["It has little or no gap in r²SCAN+rVV10, and the mesh was chosen for a slab with one."]}}], "gave_no_value": ["GeF₂", "GeF₄", "GeHF"]}, "the_modified_layer": {"about": "All in r²SCAN+rVV10, as means over each group. For the surface's own atoms, two numbers are the values before and after the modification. Bonds are judged by distance. A back bond joins two of the starting surface's atoms, other than H and terminal groups, and counts as broken once it's 25% longer or another atom has gone into it. ICOHP (more negative for a stronger covalent bond, and not a bond energy) and the bond order ICOBI come from our DFT code's own, still provisional projection, and compare only between bonds of the same elements. Bader's charges are left out where their basins are in doubt. Löwdin's depend on the projection, and show only trends.", "added_atoms": [{"atoms": "3 F, bonded to 1 H", "height_over_those_Å": 0.03, "Bader_charge_e": -0.78, "Löwdin_charge_e": -0.46, "F–H": {"length_Å": 0.959, "ICOHP_eV": -8.88, "ICOBI": 0.61}}, {"atoms": "1 F, bonded to 1 Ge", "height_over_those_Å": 1.56, "Bader_charge_e": -0.76, "Löwdin_charge_e": -0.48, "F–Ge": {"length_Å": 1.844, "ICOHP_eV": -5.41, "ICOBI": 0.52}}, {"atoms": "3 H, bonded to 1 F", "height_over_those_Å": -0.03, "Bader_charge_e": 0.76, "Löwdin_charge_e": 0.49, "H–F": {"length_Å": 0.959, "ICOHP_eV": -8.88, "ICOBI": 0.61}}, {"atoms": "1 H, bonded to 1 Ge", "height_over_those_Å": 1.25, "Bader_charge_e": -0.36, "Löwdin_charge_e": -0.08, "H–Ge": {"length_Å": 1.559, "ICOHP_eV": -5.77, "ICOBI": 0.84}}], "lowest_and_highest_added_atom_over_the_starting_top_Å": [-2.06, 2.5], "mean_distance_to_the_nearest_like_added_atom_Å": {"F": 2.46, "H": 2.94}, "the_surface's_atoms": [{"atoms": "1 Ge, bonded to 1 F of the added atoms", "rise_Å": 1.01, "Bader_charge_e": [0.31, 0.89], "change_of_Löwdin_charge_e": 0.5, "back_bonds_an_atom": {"before": 3.0, "kept": 2.0, "broken": 1.0}, "kept_back_bonds": {"to": "Ge", "length_Å": [2.431, 2.446], "ICOHP_eV": [-5.32, -5.4], "ICOBI": [0.921, 0.898]}}, {"atoms": "1 Ge, bonded to 1 H of the added atoms", "rise_Å": -0.08, "Bader_charge_e": [0.0, 0.28], "change_of_Löwdin_charge_e": 0.09, "back_bonds_an_atom": {"before": 4.0, "kept": 3.0, "broken": 1.0}, "kept_back_bonds": {"to": "Ge", "length_Å": [2.447, 2.44], "ICOHP_eV": [-5.27, -5.31], "ICOBI": [0.892, 0.904]}}], "broken_back_bonds_in_the_cell": 1, "held_by_hydrogen_bonds_alone": {"HF": 3}}, "levels_eV": {"about": "The edges are the highest filled and lowest empty levels on the mesh, from the vacuum over the top face. The whole slab's are often states of its untreated back, so the upper half's take only levels with a third or more of their weight above about the starting slab's middle, and can jump by 1 eV or more as a level crosses that share. They are a thin slab's, which may be surface states, and aren't the bulk's ionisation energy or electron affinity.", "edges": {"r²SCAN+rVV10": {"before": {"whole_slab": [-4.43, -3.41], "upper_half": [-4.43, -3.41]}, "after": {"whole_slab": [-5.12, -4.11], "upper_half": [-5.12, -4.11]}}, "HSE06": {"before": {"whole_slab": [-4.59, -3.19], "upper_half": [-4.59, -3.19]}, "after": {"whole_slab": [-5.3, -3.9], "upper_half": [-5.3, -3.9]}}}, "rise_of_the_vacuum_level_over_the_held_atoms'_potential": {"r²SCAN+rVV10": 0.68, "RPBE": 0.66, "rev-vdW-DF2": 0.66, "HSE06": 0.7}}, "other_structures": {"others_that_r²SCAN+rVV10_relaxed_to_within_0.01_to_0.2_eV_a_cell": 1, "some_with_other_sites_or_bonds (which needn't be the next lowest)": [{"r²SCAN+rVV10_energy_above_this_one_eV_a_cell": 0.61, "added_atoms": "4 F bonded to 1 Ge; 4 H bonded to 1 Ge. Broken bonds of the surface's own: 5. New ones: 1."}, {"r²SCAN+rVV10_energy_above_this_one_eV_a_cell": 0.87, "added_atoms": "4 F bonded to 1 Ge; 4 H bonded to 1 Ge. Broken bonds of the surface's own: 4."}]}, "structure": {"about": "Relaxed in r²SCAN+rVV10, in Cartesian Å, and without its 48 deepest atoms.", "cell": [[12.0, 0.0, 0.0], [0.0, 11.313, 0.0], [0.0, 0.0, 30.0]], "added": ["F 10.38 5.36 14.94", "H 10.18 3.92 14.58", "H 11.04 5.89 14.45", "F 10.02 3.00 14.35", "H 11.32 2.04 14.30", "F 0.07 1.50 14.14", "F 0.02 6.69 13.76", "H 0.00 9.05 10.39"], "others": ["H 11.99 9.08 12.82", "H 8.03 9.35 12.47", "H 3.98 9.36 12.46", "H 4.03 3.69 12.46", "H 9.98 0.52 12.46", "H 5.99 6.22 12.45", "H 7.95 3.72 12.45", "H 6.00 0.53 12.45", "H 2.02 0.50 12.45", "H 0.02 3.78 12.43", "H 2.53 5.86 12.36", "H 9.47 5.85 12.35", "Ge 12.00 7.67 12.20", "Ge 2.13 6.90 11.30", "Ge 9.87 6.90 11.29", "Ge 10.00 1.45 11.23", "Ge 0.01 2.82 11.23", "Ge 2.00 1.43 11.23", "Ge 7.99 2.82 11.21", "Ge 8.01 8.48 11.20", "Ge 4.00 2.81 11.20", "Ge 3.98 8.48 11.20", "Ge 6.00 1.42 11.19", "Ge 6.00 7.11 11.19", "Ge 9.99 0.04 9.24", "Ge 6.00 11.30 9.23", "Ge 2.01 0.03 9.23", "Ge 6.00 5.66 9.23", "Ge 0.00 4.21 9.23", "Ge 4.00 4.24 9.23", "Ge 8.02 9.90 9.23", "Ge 8.00 4.24 9.22", "Ge 3.99 9.90 9.22", "Ge 1.99 5.64 9.21", "Ge 10.01 5.63 9.21", "Ge 12.00 9.97 9.14"]}, "run_times": ["r²SCAN+rVV10 relaxation of the starting surface in our DFT code, with other functionals' single points (84 atoms): 1,181 s on 16 vCPUs (AMD EPYC).", "r²SCAN+rVV10 relaxations of a gas in our DFT code, with other functionals' single points, 2 runs (2 atoms): 582 to 1,851 s each on 8 vCPUs (AMD EPYC).", "relaxations with the treatment undone, on the learned potential PET-MAD-S (1.6): 38 s on 16 vCPUs (AMD EPYC 9755).", "r²SCAN+rVV10 relaxations of the surfaces that products leave behind, in our DFT code, with other functionals' single points, 2 runs (82 to 89 atoms): 1,580 to 6,169 s each on 16 vCPUs (AMD EPYC, AMD EPYC 9755).", "HSE06 single points in our DFT code, from r²SCAN+rVV10's states, 2 runs (84 to 92 atoms): 77 to 108 s each on one H100.", "a look for atoms to remove, on the learned potential PET-MAD-S (1.6), 2 runs: 17 to 56 s each on 16 vCPUs (Intel Xeon, Intel Xeon Platinum 8488C).", "basin hopping on the learned potentials PET-MAD-XS and PET-MAD-S (1.6), 5 runs (92 atoms): 996 to 2,223 s each on 16 vCPUs (AMD EPYC, Intel Xeon).", "random changes to structures, with no calculation: 7 s on 4 vCPUs (AMD EPYC).", "relaxations with a learned potential, and not DFT, 5 runs (92 atoms): 1 to 17 s each on one shared H100.", "r²SCAN+rVV10 relaxations of a coverage's candidates in our DFT code, with other functionals' single points, 3 runs (92 atoms): 2,876 to 6,211 s each on 16 vCPUs (AMD EPYC, AMD EPYC 9755)."]}